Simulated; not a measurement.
{"formula": "CaMo2O7", "space_group": "P2_1", "property": "Raman spectrum", "method": {"name": "harmonic modes at Γ, from force constants, Born charges and Raman tensors by perturbation theory in r²SCAN, with Placzek's formula for a powder's areas at 532 nm and 300 K, off resonance", "program": "The DFT code, with our own scripts for the modes, their symmetries and their areas", "known_error": "In our tests on 40 insulators, half of 110 measured Raman lines were met within 1.4%, and nine in ten within 7%; the line of largest area was the one that is measured strongest in 8 of 10 crystals (whose spectra we took from memory), and no efficiency was set against a measured one."}, "notes": ["Strongest means of largest area. Widths aren't calculated, and a narrow line may stand taller.", "Only a few kinds of bond are examined in naming a mode's motion, so it may also stretch others.", "Polar modes are given at their transverse frequencies, with only the Raman area that is scattered within about 15 cm⁻¹ of those. Their longitudinal and oblique waves scatter at other frequencies, and are left out of the lines, the total and the shares.", "Wavevectors q are in the reciprocal axes of the conventional cell.", "The remaining notes are on the crystal's structure and ground state.", "In a wide-gap oxide of Ti, V, Nb, Ta, Mo or W, the gap in r²SCAN is typically 0 to 15% below the measured edge of absorption, by our tests."], "caution": "Some of these results are doubtful; see the notes after them.", "structure": {"cell": {"a": 6.99, "b": 7.333, "c": 7.359, "beta": 100.93}, "sites": [["Ca", "2a", 0.1264, 0, 0.0391], ["Mo", "2a", 0.2429, 0.1082, 0.5648], ["Mo", "2a", 0.3541, 0.5095, 0.0878], ["O", "2a", 0.1019, 0.0457, 0.7267], ["O", "2a", 0.1699, 0.9959, 0.3533], ["O", "2a", 0.1865, 0.6843, 0.012], ["O", "2a", 0.2056, 0.3163, 0.0663], ["O", "2a", 0.2274, 0.3369, 0.5315], ["O", "2a", 0.4765, 0.9905, 0.0546], ["O", "2a", 0.4925, 0.548, 0.3247]], "relaxed_in": "r²SCAN", "starting_structure": "a calculated one from the Alexandria database"}, "values": {"lines_allowed_by_symmetry": 57, "strongest_line_cm-1": 969, "strongest_line_percent_of_area": 14, "strongest_line_efficiency_1e-9_per_cm_per_sr": 88, "total_efficiency_1e-9_per_cm_per_sr": 620, "lines": [{"frequency_cm-1": 37, "symmetry": "B", "area_percent_of_strongest": null, "kinetic_energy_and_motion": "Mo 52%, O 48%; turns Mo₂O₇ groups"}, {"frequency_cm-1": 38, "symmetry": "A", "area_percent_of_strongest": null, "kinetic_energy_and_motion": "Mo 54%, O 41%; shifts Mo₂O₇ groups"}, {"frequency_cm-1": 50, "symmetry": "A", "area_percent_of_strongest": null, "kinetic_energy_and_motion": "O 52%, Mo 37%"}, {"frequency_cm-1": 52, "symmetry": "B", "area_percent_of_strongest": 32, "kinetic_energy_and_motion": "O 68%, Mo 28%"}, {"frequency_cm-1": 59, "symmetry": "A", "area_percent_of_strongest": 19, "kinetic_energy_and_motion": "O 52%, Mo 47%"}, {"frequency_cm-1": 70, "symmetry": "A", "area_percent_of_strongest": 13, "kinetic_energy_and_motion": "O 61%, Mo 34%"}, {"frequency_cm-1": 73, "symmetry": "B", "area_percent_of_strongest": 3, "kinetic_energy_and_motion": "Mo 51%, O 45%"}, {"frequency_cm-1": 76, "symmetry": "B", "area_percent_of_strongest": 6, "kinetic_energy_and_motion": "O 90%; bends Mo₂O₇ groups"}, {"frequency_cm-1": 81, "symmetry": "A", "area_percent_of_strongest": 13, "kinetic_energy_and_motion": "O 58%, Mo 31%"}, {"frequency_cm-1": 106, "symmetry": "B", "area_percent_of_strongest": 5, "kinetic_energy_and_motion": "O 67%, Mo 23%"}, {"frequency_cm-1": 107, "symmetry": "B", "area_percent_of_strongest": 7, "kinetic_energy_and_motion": "O 61%, Ca 21%, Mo 18%; bends Mo₂O₇ groups"}, {"frequency_cm-1": 107, "symmetry": "A", "area_percent_of_strongest": 1, "kinetic_energy_and_motion": "O 68%, Mo 20%"}, {"frequency_cm-1": 118, "symmetry": "B", "area_percent_of_strongest": 4, "kinetic_energy_and_motion": "O 55%, Mo 24%, Ca 21%; bends Mo₂O₇ groups"}, {"frequency_cm-1": 134, "symmetry": "A", "area_percent_of_strongest": 10, "kinetic_energy_and_motion": "Ca 42%, O 36%, Mo 22%"}, {"frequency_cm-1": 154, "symmetry": "A", "area_percent_of_strongest": 11, "kinetic_energy_and_motion": "O 85%"}, {"frequency_cm-1": 182, "symmetry": "A", "area_percent_of_strongest": 4, "kinetic_energy_and_motion": "O 75%, Mo 19%; bends Mo₂O₇ groups"}, {"frequency_cm-1": 187, "symmetry": "A", "area_percent_of_strongest": 39, "kinetic_energy_and_motion": "O 45%, Ca 31%, Mo 24%; bends Mo₂O₇ groups"}, {"frequency_cm-1": 192, "symmetry": "B", "area_percent_of_strongest": 16, "kinetic_energy_and_motion": "O 75%, Mo 18%; bends Mo₂O₇ groups"}, {"frequency_cm-1": 195, "symmetry": "B", "area_percent_of_strongest": 15, "kinetic_energy_and_motion": "Ca 47%, O 38%, Mo 15%"}, {"frequency_cm-1": 197, "symmetry": "A", "area_percent_of_strongest": 21, "kinetic_energy_and_motion": "O 65%, Ca 18%, Mo 17%; bends Mo₂O₇ groups"}, {"frequency_cm-1": 200, "symmetry": "B", "area_percent_of_strongest": 21, "kinetic_energy_and_motion": "O 63%, Ca 24%; bends Mo₂O₇ groups"}, {"frequency_cm-1": 212, "symmetry": "A", "area_percent_of_strongest": 4, "kinetic_energy_and_motion": "O 61%, Ca 37%"}, {"frequency_cm-1": 217, "symmetry": "B", "area_percent_of_strongest": 3, "kinetic_energy_and_motion": "O 74%, Ca 18%; bends Mo₂O₇ groups"}, {"frequency_cm-1": 234, "symmetry": "A", "area_percent_of_strongest": 6, "kinetic_energy_and_motion": "O 56%, Ca 29%; bends Mo₂O₇ groups"}, {"frequency_cm-1": 245, "symmetry": "B", "area_percent_of_strongest": "<1", "kinetic_energy_and_motion": "Ca 51%, O 40%"}, {"frequency_cm-1": 271, "symmetry": "B", "area_percent_of_strongest": 3, "kinetic_energy_and_motion": "O 44%, Ca 40%, Mo 16%"}, {"frequency_cm-1": 272, "symmetry": "A", "area_percent_of_strongest": 5, "kinetic_energy_and_motion": "Ca 43%, O 37%, Mo 19%"}, {"frequency_cm-1": 284, "symmetry": "A", "area_percent_of_strongest": 1, "kinetic_energy_and_motion": "O 90%; bends Mo₂O₇ groups"}, {"frequency_cm-1": 295, "symmetry": "B", "area_percent_of_strongest": 11, "kinetic_energy_and_motion": "O 87%; bends Mo₂O₇ groups"}, {"frequency_cm-1": 303, "symmetry": "A", "area_percent_of_strongest": 2, "kinetic_energy_and_motion": "O 92%; bends Mo₂O₇ groups"}, {"frequency_cm-1": 320, "symmetry": "A", "area_percent_of_strongest": 9, "kinetic_energy_and_motion": "O 75%; bends Mo₂O₇ groups"}, {"frequency_cm-1": 322, "symmetry": "B", "area_percent_of_strongest": 10, "kinetic_energy_and_motion": "O 78%; bends Mo₂O₇ groups"}, {"frequency_cm-1": 327, "symmetry": "A", "area_percent_of_strongest": 16, "kinetic_energy_and_motion": "O 86%; bends Mo₂O₇ groups"}, {"frequency_cm-1": 332, "symmetry": "B", "area_percent_of_strongest": 13, "kinetic_energy_and_motion": "O 82%; bends Mo₂O₇ groups"}, {"frequency_cm-1": 340, "symmetry": "B", "area_percent_of_strongest": 7, "kinetic_energy_and_motion": "O 91%; bends Mo₂O₇ groups"}, {"frequency_cm-1": 343, "symmetry": "A", "area_percent_of_strongest": "<1", "kinetic_energy_and_motion": "O 90%; bends Mo₂O₇ groups"}, {"frequency_cm-1": 344, "symmetry": "B", "area_percent_of_strongest": 10, "kinetic_energy_and_motion": "O 89%; bends Mo₂O₇ groups"}, {"frequency_cm-1": 351, "symmetry": "B", "area_percent_of_strongest": 12, "kinetic_energy_and_motion": "O 89%; bends Mo₂O₇ groups"}, {"frequency_cm-1": 353, "symmetry": "A", "area_percent_of_strongest": 16, "kinetic_energy_and_motion": "O 90%; bends Mo₂O₇ groups"}, {"frequency_cm-1": 380, "symmetry": "A", "area_percent_of_strongest": 37, "kinetic_energy_and_motion": "O 89%; bends Mo₂O₇ groups"}, {"frequency_cm-1": 391, "symmetry": "B", "area_percent_of_strongest": "<1", "kinetic_energy_and_motion": "O 84%; bends Mo₂O₇ groups"}, {"frequency_cm-1": 494, "symmetry": "B", "area_percent_of_strongest": 1, "kinetic_energy_and_motion": "O 67%, Mo 32%; stretches Mo–O symmetrically"}, {"frequency_cm-1": 497, "symmetry": "A", "area_percent_of_strongest": 6, "kinetic_energy_and_motion": "O 67%, Mo 33%; stretches Mo–O symmetrically"}, {"frequency_cm-1": 770, "symmetry": "B", "area_percent_of_strongest": 3, "kinetic_energy_and_motion": "O 84%, Mo 16%; stretches Mo–O antisymmetrically"}, {"frequency_cm-1": 775, "symmetry": "A", "area_percent_of_strongest": 32, "kinetic_energy_and_motion": "O 84%, Mo 16%; stretches Mo–O antisymmetrically"}, {"frequency_cm-1": 855, "symmetry": "A", "area_percent_of_strongest": 2, "kinetic_energy_and_motion": "O 80%, Mo 20%; stretches Mo–O antisymmetrically"}, {"frequency_cm-1": 872, "symmetry": "A", "area_percent_of_strongest": 17, "kinetic_energy_and_motion": "O 79%, Mo 21%; stretches Mo–O antisymmetrically"}, {"frequency_cm-1": 882, "symmetry": "B", "area_percent_of_strongest": 3, "kinetic_energy_and_motion": "O 79%, Mo 21%; stretches Mo–O antisymmetrically"}, {"frequency_cm-1": 893, "symmetry": "B", "area_percent_of_strongest": 14, "kinetic_energy_and_motion": "O 81%, Mo 18%; stretches Mo–O antisymmetrically"}, {"frequency_cm-1": 898, "symmetry": "A", "area_percent_of_strongest": 21, "kinetic_energy_and_motion": "O 80%, Mo 20%; stretches Mo–O antisymmetrically"}, {"frequency_cm-1": 911, "symmetry": "B", "area_percent_of_strongest": 6, "kinetic_energy_and_motion": "O 81%, Mo 19%; stretches Mo–O antisymmetrically"}, {"frequency_cm-1": 934, "symmetry": "A", "area_percent_of_strongest": 5, "kinetic_energy_and_motion": "O 86%; stretches Mo–O antisymmetrically"}, {"frequency_cm-1": 942, "symmetry": "B", "area_percent_of_strongest": 3, "kinetic_energy_and_motion": "O 87%; stretches Mo–O"}, {"frequency_cm-1": 964, "symmetry": "B", "area_percent_of_strongest": 18, "kinetic_energy_and_motion": "O 97%; stretches Mo–O"}, {"frequency_cm-1": 969, "symmetry": "A", "area_percent_of_strongest": 100, "kinetic_energy_and_motion": "O 96%; stretches Mo–O symmetrically"}, {"frequency_cm-1": 998, "symmetry": "A", "area_percent_of_strongest": 57, "kinetic_energy_and_motion": "O 92%; stretches Mo–O"}, {"frequency_cm-1": 1006, "symmetry": "B", "area_percent_of_strongest": 6, "kinetic_energy_and_motion": "O 89%; stretches Mo–O"}], "optical_modes_by_where_symmetry_allows_them": {"Raman and infrared": "29A + 28B"}, "mean_electronic_permittivity": 2.78}, "ground_state": {"method": "r²SCAN", "program": "dft", "energy_above_hull_meV_per_atom": 98, "magnetic_order": "none"}, "notes_on_the_results": {"notes": ["Its lines under 50 cm⁻¹ aren't counted among the strongest, in the shares or in the efficiencies. They lie close to the laser's own line, and their areas go nearly as the inverse square of an unsure frequency. As calculated, and in percent of the strongest line above 50 cm⁻¹, those areas are 29 at 37, 8 at 38 and 13 at 50 cm⁻¹.", "In the vibration at 969 cm⁻¹, with the largest move of an atom taken as 0.1 Å, the first-order changes of length include −0.04 to +0.11 Å for Mo–O (1.70 to 1.92 Å long, and changing most at 1.75) and −0.09 to 0.00 Å for Ca–O (2.27 to 2.67 Å long, and changing most at 2.38).", "For the three strongest lines above 50 cm⁻¹, the sites with at least 15% of the kinetic energy are: O4 (32%), O6 (29%) and O3 (25%) in the A line at 969 cm⁻¹; O5 (67%) in the A line at 998 cm⁻¹; Ca (31%), O1 (19%) and Mo2 (18%) in the A line at 187 cm⁻¹. An element's sites are numbered in the structure's order.", "Its harmonic spectrum, by frozen waves, has a mode of 26i cm⁻¹ at q = (1/2, 0, 1/2), so the crystal may distort at 0 K, and all of this is for the undistorted structure."]}, "run_times": {"this_property": ["r²SCAN DFPT Γ-point phonons, permittivity and Born charges with their ground state (20 atoms, 24 k-points, further k-points of its own for the field's response): 52 s on 16 vCPUs (AMD EPYC).", "r²SCAN DFPT Raman tensors and χ⁽²⁾ with their ground state (20 atoms, 3×3×3 k-mesh, further k-points of its own for the field's response): 50 s on 16 vCPUs (AMD EPYC).", "Together these used 27 vCPU-minutes."]}}